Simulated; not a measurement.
{"formula": "CaNiPtO4", "space_group": "Imma", "property": "infrared spectrum", "method": {"name": "r²SCAN+U (U = 2.4 eV on Ni), from the harmonic vibrations at Γ and the Born charges, with those charges from Berry phases, and with the electronic permittivity in HSE06", "program": "dft", "known_error": "In our tests of r²SCAN on 200 measured infrared and Raman lines of 41 crystals, half of the frequencies were within 1.6% and nine in ten within 7%, soft ones worst, but no intensity was compared with a measurement; none of those tests was on a magnet."}, "notes": ["In our tests HSE06's electronic permittivity was 5% below the measured one in MnO, and 7 to 25% below PBEsol+U's in four oxides.", "By symmetry, the optical modes are 5Ag + 2B1g + 4B2g + 4B3g, seen in Raman spectra alone; 8B1u + 6B2u + 6B3u, seen in infrared spectra alone; and 4Au, seen in neither.", "Only a few kinds of bond are examined in naming a mode's motion, so it may also stretch others.", "The lines are at their harmonic, transverse frequencies. Stability away from Γ wasn't calculated. Intensities are areas, averaged over directions and for a mole of the formula as it's written. A relative one has the largest as 100, and is null where symmetry forbids the line. Brackets give the direction of the field that is absorbed. Only the main shares of the kinetic energy are given.", "The values leave out spin–orbit coupling.", "The remaining notes are on the crystal's structure and ground state.", "In our tests on oxides of divalent Mn or Ni, the gap in r²SCAN with a U was mostly too narrow, by up to 1.8 eV.", "r²SCAN+U can choose the wrong magnetic order, or give one to a crystal that really has none."], "values": {"infrared_active_lines": 20, "strongest_line_cm-1": 506, "its_intensity_km_per_mol": 872, "total_intensity_km_per_mol": 3536, "highest_polar_longitudinal_frequency_cm-1": 688, "lines": [{"frequency_cm-1": 125, "symmetry": "B2u (∥ b)", "relative_intensity": 0, "raman_active": false, "kinetic_energy": "Pt 72%, O 16%"}, {"frequency_cm-1": 141, "symmetry": "Au", "relative_intensity": null, "raman_active": false, "kinetic_energy": "Pt 69%, Ni 17%"}, {"frequency_cm-1": 145, "symmetry": "B3u (∥ a)", "relative_intensity": 0, "raman_active": false, "kinetic_energy": "Ni 72%"}, {"frequency_cm-1": 167, "symmetry": "B2u (∥ b)", "relative_intensity": 6, "raman_active": false, "kinetic_energy": "Ca 42%, Pt 32%, Ni 16%"}, {"frequency_cm-1": 173, "symmetry": "B3g", "relative_intensity": null, "raman_active": true, "kinetic_energy": "Ca 74%, O 26%"}, {"frequency_cm-1": 173, "symmetry": "B3u (∥ a)", "relative_intensity": 7, "raman_active": false, "kinetic_energy": "Ca 62%, Ni 27%"}, {"frequency_cm-1": 181, "symmetry": "B2g", "relative_intensity": null, "raman_active": true, "kinetic_energy": "Ca 67%, O 33%"}, {"frequency_cm-1": 190, "symmetry": "B1u (∥ c)", "relative_intensity": 3, "raman_active": false, "kinetic_energy": "Ca 49%, Pt 25%, Ni 16%"}, {"frequency_cm-1": 200, "symmetry": "Ag", "relative_intensity": null, "raman_active": true, "kinetic_energy": "Ca 65%, O 35%"}, {"frequency_cm-1": 205, "symmetry": "B1u (∥ c)", "relative_intensity": 2, "raman_active": false, "kinetic_energy": "Ni 77%, Pt 22%"}, {"frequency_cm-1": 216, "symmetry": "Au", "relative_intensity": null, "raman_active": false, "kinetic_energy": "Ni 79%, Pt 19%"}, {"frequency_cm-1": 237, "symmetry": "B3u (∥ a)", "relative_intensity": 16, "raman_active": false, "kinetic_energy": "Ni 63%, Ca 19%"}, {"frequency_cm-1": 250, "symmetry": "B1g", "relative_intensity": null, "raman_active": true, "kinetic_energy": "O 100%", "motion": "stretches Ni–O"}, {"frequency_cm-1": 284, "symmetry": "B2u (∥ b)", "relative_intensity": 0, "raman_active": false, "kinetic_energy": "Ni 52%, Ca 35%"}, {"frequency_cm-1": 284, "symmetry": "B1u (∥ c)", "relative_intensity": 10, "raman_active": false, "kinetic_energy": "Pt 42%, Ca 30%, Ni 26%"}, {"frequency_cm-1": 301, "symmetry": "B1u (∥ c)", "relative_intensity": 9, "raman_active": false, "kinetic_energy": "Ni 64%, Pt 32%", "motion": "stretches Ni–O"}, {"frequency_cm-1": 305, "symmetry": "B2g", "relative_intensity": null, "raman_active": true, "kinetic_energy": "O 73%, Ca 27%", "motion": "stretches Ni–O"}, {"frequency_cm-1": 351, "symmetry": "Ag", "relative_intensity": null, "raman_active": true, "kinetic_energy": "O 72%, Ca 28%", "motion": "stretches Ni–O"}, {"frequency_cm-1": 356, "symmetry": "B3u (∥ a)", "relative_intensity": 23, "raman_active": false, "kinetic_energy": "O 81%, Ni 19%", "motion": "stretches Ni–O"}, {"frequency_cm-1": 391, "symmetry": "B3g", "relative_intensity": null, "raman_active": true, "kinetic_energy": "O 80%, Ca 20%", "motion": "stretches Ni–O"}, {"frequency_cm-1": 413, "symmetry": "Au", "relative_intensity": null, "raman_active": false, "kinetic_energy": "O 93%", "motion": "stretches Ni–O"}, {"frequency_cm-1": 419, "symmetry": "B1u (∥ c)", "relative_intensity": 6, "raman_active": false, "kinetic_energy": "O 91%", "motion": "stretches Ni–O"}, {"frequency_cm-1": 422, "symmetry": "B2u (∥ b)", "relative_intensity": 40, "raman_active": false, "kinetic_energy": "O 78%", "motion": "stretches Ni–O and Pt–O"}, {"frequency_cm-1": 438, "symmetry": "B3u (∥ a)", "relative_intensity": 8, "raman_active": false, "kinetic_energy": "O 87%", "motion": "stretches Ni–O"}, {"frequency_cm-1": 445, "symmetry": "B2g", "relative_intensity": null, "raman_active": true, "kinetic_energy": "O 100%", "motion": "stretches Ni–O"}, {"frequency_cm-1": 476, "symmetry": "B1u (∥ c)", "relative_intensity": 42, "raman_active": false, "kinetic_energy": "O 83%, Pt 15%", "motion": "stretches Ni–O and Pt–O"}, {"frequency_cm-1": 477, "symmetry": "Au", "relative_intensity": null, "raman_active": false, "kinetic_energy": "O 92%", "motion": "stretches Pt–O"}, {"frequency_cm-1": 498, "symmetry": "Ag", "relative_intensity": null, "raman_active": true, "kinetic_energy": "O 100%", "motion": "stretches Ni–O"}, {"frequency_cm-1": 506, "symmetry": "B2u (∥ b)", "relative_intensity": 100, "raman_active": false, "kinetic_energy": "O 86%", "motion": "stretches Pt–O"}, {"frequency_cm-1": 534, "symmetry": "B1g", "relative_intensity": null, "raman_active": true, "kinetic_energy": "O 100%", "motion": "stretches Pt–O"}, {"frequency_cm-1": 558, "symmetry": "B3g", "relative_intensity": null, "raman_active": true, "kinetic_energy": "O 99%", "motion": "stretches Pt–O"}, {"frequency_cm-1": 559, "symmetry": "B2g", "relative_intensity": null, "raman_active": true, "kinetic_energy": "O 94%", "motion": "stretches Pt–O"}, {"frequency_cm-1": 572, "symmetry": "B2u (∥ b)", "relative_intensity": 20, "raman_active": false, "kinetic_energy": "O 89%", "motion": "stretches Pt–O"}, {"frequency_cm-1": 591, "symmetry": "Ag", "relative_intensity": null, "raman_active": true, "kinetic_energy": "O 94%", "motion": "stretches Pt–O"}, {"frequency_cm-1": 593, "symmetry": "B3u (∥ a)", "relative_intensity": 45, "raman_active": false, "kinetic_energy": "O 89%", "motion": "stretches Pt–O"}, {"frequency_cm-1": 600, "symmetry": "B1u (∥ c)", "relative_intensity": 54, "raman_active": false, "kinetic_energy": "O 91%", "motion": "stretches Pt–O"}, {"frequency_cm-1": 606, "symmetry": "B3g", "relative_intensity": null, "raman_active": true, "kinetic_energy": "O 95%", "motion": "stretches Pt–O"}, {"frequency_cm-1": 618, "symmetry": "B1u (∥ c)", "relative_intensity": 15, "raman_active": false, "kinetic_energy": "O 99%", "motion": "stretches Pt–O"}, {"frequency_cm-1": 648, "symmetry": "Ag", "relative_intensity": null, "raman_active": true, "kinetic_energy": "O 100%", "motion": "stretches Pt–O"}]}, "structure": {"cell": {"a": 6.098, "b": 6.235, "c": 9.171}, "sites": [["Ca", "4e", 0, 0.25, 0.6374], ["Ni", "4c", 0.25, 0.25, 0.25], ["Pt", "4a", 0, 0, 0], ["O", "8h", 0, 0.0282, 0.2206], ["O", "8i", 0.2129, 0.25, 0.0159]], "relaxed_in": "r²SCAN+U (U = 2.4 eV on Ni)", "starting_structure": "a calculated one from the Alexandria database"}, "ground_state": {"method": "r²SCAN+U", "program": "dft", "energy_above_hull_meV_per_atom": 66, "magnetic_order": "antiferromagnetic"}, "notes_on_the_results": {"notes": ["The Born charges, as means over directions and each element's atoms, are 2.55 for Ca, 2.00 for Ni, 2.74 for Pt and −1.83 for O. A line's dipole needn't follow from the mean Born charges, since their principal values run from 0.97 to 3.25 for Ni, from 1.24 to 4.68 for Pt and from −2.61 to −1.11 for O."]}, "run_times": {"this_property": ["r²SCAN+U finite-difference Γ-point phonons with their ground state (28 atoms, 54 k-points, spin-polarised): 12 min on 16 vCPUs (Intel Xeon).", "r²SCAN+U single point with Berry-phase polarisation, 16 runs (28 atoms, 100 k-points, spin-polarised): 14 s to 1.9 min each on 16 vCPUs, summing to 15 min.", "HSE06 single point (28 atoms, 18 k-points, spin-polarised): 32 s on 16 vCPUs (AMD EPYC).", "HSE06 DFPT permittivity and Born charges with their ground state (28 atoms, 18 k-points, further k-points of its own for the field's response, spin-polarised): 9.0 min on 32 vCPUs (Intel Xeon).", "Together these used 12 vCPU-hours."]}}